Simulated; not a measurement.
{"film": "amorphous In–Ga–Zn oxide (In:Ga:Zn = 5:1:6)", "defect": "none", "method": "Plane-wave PAW DFT in VASP 6.6.1, with the potentials In_d, Ga_d_GW, Zn, O and H, at 450 eV, in a periodic amorphous cell of about 72 metal atoms, made self-consistent at the one k-point (¼, ¼, ¼). Each run begins with a rough one in PBEsol, which in a charged cell gives a BRMIX warning, as it starts from neutral atoms. Every run is a single point at a structure that r²SCAN relaxed in our DFT code, in a cell that a learned potential had quenched. r²SCAN and LAK are meta-GGAs, and HSE06 is a screened hybrid. A quadrupole coupling, as NMR sees it, is C_Q = eQV_zz/h, where V_zz is the largest principal value in size of the electric field gradient at the nucleus, with the atoms at rest and no spin. η is that tensor's asymmetry, from 0 to 1, and near 1 the sign of C_Q means little. Q is 2.85783 for ²H, −25.58 for ¹⁷O, 772 for ¹¹⁵In, 107 for ⁷¹Ga and 122 for ⁶⁷Zn, in mb (Pyykkö, Mol. Phys. 116, 1328, 2018), the last good to 8%. The cores are frozen, so their polarisation is left out. Semicore r²SCAN frees the s and p shells under the metals' d shells, with their _sv_GW potentials at 520 eV. In, Ga and Zn count as bonded to O within 2.65, 2.35 and 2.5 Å, and to H within 2.45, 2.2 and 2.25, and H to O within 1.3.", "film's_making": "The film is modelled by 7 cubic, periodic and stoichiometric cells of 162 atoms, with no surface and no hydrogen of their own. A learned potential cooled each from a melt, at 10 K/ps from 1,900 to 700 K, at no pressure. 1 more of this film's cells was dropped for beginning to crystallise. r²SCAN relaxed the cells to zero pressure, though a cube keeps a shear stress of about 1 GPa, and aged them: it put a vacancy (neutral, and +2) or a proton at each O, or a hydride beside each metal atom, relaxed, undid that and relaxed again, and kept any form that was over 0.04 eV lower with no O–O or metal–metal bond. A wider search can still find lower ones. A sputtered or ALD film isn't made so, and its structure may differ.", "known_errors": "Against PySCF's r²SCAN with all electrons in 11 small molecules, the gradients at In, Ga and Zn were on average 10 to 12% too small with the usual potentials, and 2 to 4% with semicore ones, which free the next s and p shells. With either they were about 4% too small at O, and 3% too large at H. In four cells of amorphous InGaZnO₄, semicore potentials raised In's by 10%, Ga's by 9% and Zn's by 4%. No value here is corrected for that. In five defects' cells with the usual potentials, a cutoff of 600 eV or four k-points moved an element's in r²SCAN by under 1% on average. No larger cell was tried, and no second code has repeated a film.", "lab_check": "Against seven measured couplings of Zn, Ga and O in crystalline oxides and hydroxides, r²SCAN's median miss was 20%, which misses our bar of 15%, LAK's 20% and HSE06's 18%. r²SCAN's were 20 to 26% too small at three Ga, 43% at the one Zn, and up to 17% too large at three O. With semicore potentials, which we tried afterwards, its median miss was 18%. We found none at In or H, or in a film.", "series": "Quadrupole couplings: perfect cells of amorphous In–Ga–Zn oxide (In:Ga:Zn = 5:1:6)", "cell": {"name": "cell 4", "atoms": "In30 Ga6 Zn36 O90", "side_Å": 12.75, "film's_density_g/cm³": 6.14}, "¹¹⁵In": {"columns": "the atom (and its neighbours), its shortest and longest bonds in Å, C_Q in MHz in r²SCAN, LAK, HSE06 and semicore r²SCAN, and η in r²SCAN", "rows": ["0 (5 O) 2.04 2.20 -141 -142 -149 162 0.82", "1 (5 O) 2.09 2.48 200 195 213 217 0.72", "2 (4 O) 2.05 2.12 174 172 184 199 0.54", "3 (6 O) 2.13 2.36 215 214 225 225 0.88", "4 (6 O) 2.03 2.47 -328 -327 -349 -357 0.04", "5 (6 O) 2.08 2.46 -164 -162 -172 -167 0.53", "6 (6 O) 2.09 2.32 -91 -90 -97 -98 0.98", "7 (5 O) 2.12 2.23 93 92 100 -106 0.87", "8 (5 O) 2.04 2.30 -160 -159 -169 -161 0.93", "9 (6 O) 2.04 2.57 -367 -365 -390 -390 0.44", "10 (6 O) 2.14 2.26 128 127 137 154 0.56", "11 (6 O) 2.13 2.26 176 174 186 189 0.48", "12 (5 O) 2.07 2.18 229 226 242 259 0.38", "13 (5 O) 2.08 2.26 136 135 143 148 0.94", "14 (5 O) 2.03 2.18 114 113 122 127 0.79", "15 (6 O) 2.12 2.26 -167 -166 -177 -183 0.46", "16 (5 O) 2.14 2.32 177 176 188 199 0.67", "17 (6 O) 2.12 2.29 101 101 108 107 0.93", "18 (4 O) 2.04 2.12 -233 -229 -249 -266 0.96", "19 (5 O) 2.08 2.17 116 116 122 133 0.66", "20 (6 O) 2.12 2.36 174 -171 183 -189 0.99", "21 (6 O) 2.11 2.32 -198 -195 -207 -203 0.85", "22 (6 O) 2.14 2.32 -173 -170 -182 -189 0.80", "23 (6 O) 2.10 2.29 137 135 144 144 0.41", "24 (5 O) 2.08 2.31 -251 -250 -268 -275 0.92", "25 (6 O) 2.12 2.41 -132 -132 -138 -139 0.58", "26 (5 O) 2.03 2.24 193 191 205 210 0.61", "27 (6 O) 2.10 2.31 140 140 147 149 0.66", "28 (5 O) 2.03 2.21 382 377 402 422 0.46", "29 (4 O) 2.03 2.10 195 194 206 211 0.83"], "mean_size_of_C_Q_MHz": {"all": {"r²SCAN": 183, "LAK": 181, "HSE06": 193, "semicore r²SCAN": 199}, "the 3 with 4 O": {"r²SCAN": 201, "LAK": 198, "HSE06": 213, "semicore r²SCAN": 226}, "the 12 with 5 O": {"r²SCAN": 183, "LAK": 181, "HSE06": 194, "semicore r²SCAN": 202}, "the 15 with 6 O": {"r²SCAN": 179, "LAK": 178, "HSE06": 189, "semicore r²SCAN": 192}}}, "⁷¹Ga": {"columns": "the atom (and its neighbours), its shortest and longest bonds in Å, C_Q in MHz in r²SCAN, LAK, HSE06 and semicore r²SCAN, and η in r²SCAN", "rows": ["30 (4 O) 1.80 1.92 22.2 22.3 23.2 24.2 0.30", "31 (4 O) 1.84 1.88 -12.4 -12.4 -13.0 -13.9 0.62", "32 (5 O) 1.81 2.09 10.3 10.6 10.9 10.8 0.63", "33 (4 O) 1.82 1.88 25.6 25.5 26.3 28.2 0.08", "34 (4 O) 1.82 1.89 9.2 9.1 9.4 9.6 0.47", "35 (4 O) 1.85 1.90 15.9 15.9 16.4 17.0 0.13"], "mean_size_of_C_Q_MHz": {"all": {"r²SCAN": 15.9, "LAK": 16.0, "HSE06": 16.5, "semicore r²SCAN": 17.3}, "the 5 with 4 O": {"r²SCAN": 17.0, "LAK": 17.1, "HSE06": 17.7, "semicore r²SCAN": 18.6}}}, "⁶⁷Zn": {"columns": "the atom (and its neighbours), its shortest and longest bonds in Å, C_Q in MHz in r²SCAN, LAK, HSE06 and semicore r²SCAN, and η in r²SCAN", "rows": ["36 (4 O) 1.88 2.07 -26.0 -26.3 -27.5 -27.5 0.66", "37 (4 O) 1.88 2.01 17.0 17.3 17.4 17.2 0.36", "38 (4 O) 1.94 2.00 22.5 22.9 22.9 23.1 0.72", "39 (4 O) 1.93 2.10 18.9 19.2 19.5 18.7 0.67", "40 (5 O) 1.99 2.25 -15.4 -15.7 -15.8 -16.0 0.88", "41 (4 O) 1.89 2.00 -13.7 -13.9 -14.3 -13.4 0.64", "42 (4 O) 1.96 2.10 16.6 17.0 17.2 17.4 0.60", "43 (4 O) 1.95 2.04 18.4 18.8 18.9 19.2 0.42", "44 (4 O) 1.91 2.14 27.9 28.6 28.4 28.7 0.67", "45 (4 O) 1.92 2.03 15.9 16.1 16.2 16.7 0.46", "46 (4 O) 1.93 2.04 -19.7 -20.0 -20.9 -20.7 0.76", "47 (5 O) 1.98 2.43 24.3 24.8 24.5 26.2 0.75", "48 (4 O) 1.99 2.05 15.7 16.2 16.1 16.3 0.48", "49 (4 O) 1.90 2.04 23.0 23.5 23.5 23.2 0.43", "50 (4 O) 1.90 2.01 -21.0 21.3 -21.9 -21.0 1.00", "51 (5 O) 1.98 2.45 -22.4 -22.9 -23.2 -23.5 0.93", "52 (5 O) 1.93 2.41 -18.2 -18.4 -19.0 -18.2 0.60", "53 (4 O) 1.95 2.00 21.2 21.6 21.4 22.5 0.69", "54 (5 O) 1.97 2.10 21.5 21.9 21.5 22.4 0.90", "55 (4 O) 1.94 2.12 25.8 26.3 26.0 27.5 0.85", "56 (4 O) 1.92 2.10 26.6 27.0 26.9 26.8 0.33", "57 (4 O) 1.91 2.10 -21.8 -22.1 -23.0 -22.5 0.60", "58 (4 O) 1.93 2.13 26.7 27.3 26.9 28.7 0.28", "59 (4 O) 1.90 2.01 14.7 15.1 15.2 15.0 0.48", "60 (5 O) 2.01 2.17 17.2 17.6 17.2 18.6 0.29", "61 (4 O) 1.90 2.04 -20.9 -21.1 -21.8 -21.4 0.45", "62 (4 O) 1.98 2.08 12.6 12.9 13.0 12.9 0.06", "63 (4 O) 1.95 2.06 -20.1 -20.4 -20.9 -20.4 0.28", "64 (5 O) 2.00 2.24 17.6 18.1 17.9 18.6 0.49", "65 (5 O) 2.00 2.14 -12.4 -12.7 -12.6 -11.2 0.47", "66 (4 O) 1.95 2.04 10.3 10.5 10.4 11.4 0.26", "67 (4 O) 1.90 2.11 28.8 29.3 29.4 29.5 0.29", "68 (4 O) 1.89 2.12 -29.3 -29.5 -31.0 -29.8 0.62", "69 (4 O) 1.91 2.09 21.5 21.9 22.0 21.3 0.32", "70 (4 O) 1.94 2.07 -23.8 -24.1 -25.0 -25.5 0.43", "71 (4 O) 1.95 1.99 13.2 13.6 13.6 13.6 0.93"], "mean_size_of_C_Q_MHz": {"all": {"r²SCAN": 20.1, "LAK": 20.4, "HSE06": 20.6, "semicore r²SCAN": 20.7}, "the 28 with 4 O": {"r²SCAN": 20.5, "LAK": 20.8, "HSE06": 21.1, "semicore r²SCAN": 21.1}, "the 8 with 5 O": {"r²SCAN": 18.6, "LAK": 19.0, "HSE06": 19.0, "semicore r²SCAN": 19.3}}}, "¹⁷O": {"columns": "the atom (and its neighbours), its shortest and longest bonds in Å, C_Q in MHz in r²SCAN, LAK, HSE06 and semicore r²SCAN, and η in r²SCAN", "rows": ["72 (In2Zn2) 1.91 2.32 2.42 -2.22 2.60 2.43 0.94", "73 (In3) 2.15 2.21 2.76 2.59 2.93 2.75 0.52", "74 (InZn3) 1.99 2.14 3.53 3.31 3.68 3.51 0.44", "75 (In2Zn2) 1.94 2.23 1.62 1.62 1.65 1.60 0.39", "76 (In2Zn2) 1.97 2.41 3.31 3.08 3.51 3.31 0.55", "77 (In2Zn2) 1.90 2.25 -2.60 -2.47 -2.57 -2.56 0.66", "78 (In2Zn3) 2.04 2.43 1.45 1.41 1.53 1.45 0.83", "79 (In2GaZn) 2.08 2.14 -2.61 -2.42 -2.83 -2.60 0.46", "80 (In2Zn2) 1.94 2.18 1.10 1.01 1.21 1.10 0.52", "81 (In2Zn2) 2.02 2.36 -2.47 -2.35 2.65 2.48 0.99", "82 (In2Zn) 1.94 2.03 5.15 4.72 5.45 5.14 0.48", "83 (InZn3) 2.02 2.16 3.39 3.05 3.60 3.38 0.62", "84 (GaZn3) 1.82 2.10 4.07 3.85 4.19 4.06 0.59", "85 (In2Zn2) 1.99 2.22 1.41 1.33 1.48 1.40 0.72", "86 (In2Zn) 1.93 2.25 4.06 3.76 4.30 4.06 0.98", "87 (In2GaZn) 1.89 2.48 -2.79 -2.67 -2.85 -2.78 0.78", "88 (In2GaZn) 1.87 2.30 -2.66 -2.48 -2.84 -2.68 0.79", "89 (In2Zn) 1.92 2.14 4.64 4.33 4.88 4.62 0.18", "90 (In2GaZn) 1.82 2.45 4.04 3.80 4.25 4.05 0.29", "91 (InZn3) 1.90 2.17 1.90 1.70 2.02 1.90 0.43", "92 (In2GaZn) 1.92 2.40 -2.65 -2.48 -2.79 -2.64 0.87", "93 (In3) 2.10 2.17 3.46 3.27 3.62 3.47 0.56", "94 (In3Zn) 2.06 2.24 2.31 2.21 2.34 2.30 0.63", "95 (In3Zn2) 2.10 2.29 -1.38 -1.28 -1.55 -1.40 0.76", "96 (In2Ga) 1.90 2.16 3.98 3.64 4.18 3.98 0.69", "97 (InZn3) 1.99 2.11 -2.45 -2.25 -2.62 -2.45 0.35", "98 (InGaZn) 1.81 2.08 5.26 4.91 5.48 5.26 0.16", "99 (InZn3) 1.94 2.05 -3.51 -3.33 -3.69 -3.50 0.57", "100 (In2GaZn) 1.84 2.47 3.06 2.88 3.13 3.05 0.74", "101 (In3Ga) 1.93 2.35 -2.19 -2.13 -2.23 -2.19 0.52", "102 (In3Zn) 2.06 2.32 -3.12 -2.89 -3.30 -3.12 0.83", "103 (In2Zn2) 1.92 2.26 -2.00 -1.87 -2.09 -2.00 0.95", "104 (Zn4) 1.95 2.08 -2.85 -2.73 -2.93 -2.84 0.87", "105 (InGaZn) 1.84 2.14 -4.79 -4.65 -4.94 -4.78 0.87", "106 (In4) 2.10 2.35 3.28 3.08 3.48 3.28 0.65", "107 (In2GaZn) 1.90 2.46 -2.60 -2.46 -2.75 -2.62 0.80", "108 (In2Zn2) 1.90 2.24 3.94 3.64 4.18 3.93 0.79", "109 (InZn3) 1.88 2.19 -2.81 -2.65 -2.90 -2.80 0.37", "110 (In4) 2.13 2.29 3.66 3.46 3.84 3.65 0.63", "111 (InZn3) 1.95 2.20 3.95 3.71 4.10 3.94 0.64", "112 (Ga2Zn) 1.82 1.95 5.20 4.91 5.34 5.21 0.33", "113 (InZn3) 1.93 2.08 -2.66 -2.46 -2.87 -2.66 0.88", "114 (In3Zn) 2.00 2.26 -1.63 -1.46 -1.81 -1.64 0.28", "115 (InGaZn2) 1.85 2.11 2.89 2.77 3.00 2.89 0.73", "116 (InZn2) 1.90 2.22 -3.28 -3.11 -3.43 -3.26 0.61", "117 (In2GaZn) 1.88 2.31 -2.42 -2.31 -2.51 -2.43 0.21", "118 (In2Zn2) 1.89 2.57 -2.30 -2.13 -2.45 -2.30 0.70", "119 (In2Zn2) 2.00 2.15 -2.20 -2.11 -2.30 -2.20 0.70", "120 (In2GaZn) 1.86 2.34 -3.07 -2.96 -3.20 -3.08 0.83", "121 (InZn3) 1.95 2.14 -2.47 -2.37 -2.62 -2.47 0.41", "122 (InZn2) 1.89 2.03 4.52 4.19 4.73 4.52 0.58", "123 (In2Zn2) 1.93 2.32 2.80 2.68 2.90 2.79 0.79", "124 (In2GaZn) 1.95 2.21 0.87 0.71 1.01 0.88 0.40", "125 (InGaZn) 1.82 2.12 4.89 4.47 5.17 4.89 0.23", "126 (In2Zn2) 1.98 2.18 3.48 3.28 3.68 3.48 0.14", "127 (InGaZn) 1.80 2.11 4.19 3.87 4.39 4.18 0.55", "128 (In2Zn2) 1.88 2.22 -2.02 -1.91 -2.13 -2.02 0.53", "129 (InZn3) 1.96 2.15 -2.48 -2.34 -2.59 -2.47 0.80", "130 (InZn3) 1.96 2.18 -1.62 -1.45 -1.79 -1.62 0.67", "131 (InZn2) 2.00 2.05 -4.01 -3.71 -4.28 -4.00 0.51", "132 (InZn3) 1.99 2.25 -1.30 -1.26 -1.40 -1.30 0.76", "133 (In3Zn) 2.11 2.14 -3.71 -3.53 -3.90 -3.68 0.66", "134 (In2Zn2) 1.98 2.27 2.49 2.28 2.64 2.47 0.22", "135 (In2Ga) 1.87 2.23 5.07 4.77 5.34 5.06 0.50", "136 (In2Zn) 1.91 2.09 5.18 4.88 5.39 5.17 0.69", "137 (In3) 2.03 2.09 3.48 3.16 3.75 3.46 0.67", "138 (In2Zn2) 2.07 2.24 -3.83 -3.57 -4.00 -3.81 0.68", "139 (In3Zn) 1.92 2.33 -2.28 -2.09 -2.46 -2.27 0.71", "140 (In2Zn2) 1.90 2.21 1.18 1.08 1.28 1.18 0.22", "141 (In2Ga) 1.84 2.14 4.81 4.52 5.01 4.81 0.69", "142 (Zn4) 1.91 2.11 -1.99 -1.84 -2.03 -1.98 0.52", "143 (InZn3) 1.95 2.19 -1.83 -1.75 -1.86 -1.82 0.78", "144 (InGaZn) 1.88 2.15 4.59 4.28 4.76 4.57 0.95", "145 (In2Zn2) 2.00 2.21 2.26 -2.15 2.41 2.26 0.98", "146 (InZn3) 1.95 2.30 -1.14 -1.03 -1.24 -1.15 0.88", "147 (In2Zn2) 2.01 2.12 1.17 -1.06 1.34 1.18 0.95", "148 (In2Zn2) 1.99 2.36 3.20 3.03 3.33 3.19 0.56", "149 (InZn3) 1.98 2.12 2.90 2.80 3.00 2.89 0.50", "150 (In2Zn2) 1.99 2.19 2.95 2.78 3.08 2.95 0.16", "151 (In2Ga) 1.84 2.16 5.04 4.68 5.33 5.04 0.46", "152 (In2Zn) 1.95 2.09 4.40 4.09 4.63 4.40 0.27", "153 (In2Zn) 1.93 2.13 4.37 4.07 4.57 4.36 0.36", "154 (In3Ga) 1.88 2.26 -1.95 -1.93 -1.97 -1.96 0.76", "155 (In2Zn2) 2.02 2.20 -3.41 -3.24 -3.67 -3.40 0.45", "156 (InZn3) 1.92 2.12 -2.38 -2.27 -2.49 -2.36 0.20", "157 (In3Zn) 1.93 2.41 -2.27 -2.14 -2.37 -2.25 0.92", "158 (In2Zn) 1.93 2.12 4.95 4.56 5.20 4.94 0.20", "159 (In3Zn) 2.01 2.32 3.81 3.56 4.02 3.81 0.52", "160 (InZn3) 1.97 2.13 3.02 2.92 3.11 3.01 0.38", "161 (InZn3) 1.93 2.21 3.38 3.00 3.64 3.39 0.28"], "mean_size_of_C_Q_MHz": {"all": {"r²SCAN": 3.05, "LAK": 2.86, "HSE06": 3.21, "semicore r²SCAN": 3.05}, "the 23 with 3 metals": {"r²SCAN": 4.44, "LAK": 4.14, "HSE06": 4.66, "semicore r²SCAN": 4.43}, "the 65 with 4 metals": {"r²SCAN": 2.61, "LAK": 2.45, "HSE06": 2.75, "semicore r²SCAN": 2.61}}}, "run_times": ["r²SCAN ground state, with core levels and field gradients, in VASP (162 atoms): 558 s on 16 vCPUs (AMD EPYC).", "LAK ground state, with core levels and field gradients, in VASP (162 atoms): 572 s on 16 vCPUs (Intel Xeon).", "HSE06 ground state, with core levels and field gradients, in VASP (162 atoms): 2,687 s on 16 vCPUs (Intel Xeon).", "semicore r²SCAN ground state, with core levels and field gradients, in VASP (162 atoms): 2,668 s on 16 vCPUs (AMD EPYC)."]}